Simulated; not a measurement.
{"formula": "RhPt5Sn2", "space_group": "Pbam", "property": "Bader charges", "method": {"name": "r²SCAN, with Bader's analysis of the density", "program": "our DFT code", "known_error": "In our tests on over 100 crystals, our DFT code's and VASP's mean charges of an element differed by 0.01 e in the median, and by about 0.3 e at most, in perchlorates, where our DFT code's match a calculation with all the electrons."}, "notes": ["A Bader charge is not an oxidation state: in a salt it's usually smaller, and in an alloy it also counts how the atoms share the space.", "Our own script averages the atoms' charges, and gives any maximum of the density on a bond between two like atoms of a non-metal or metalloid to those atoms.", "Electrons between the atoms, as in an electride, count as an atom's unless the density has a maximum there.", "The values leave out spin–orbit coupling."], "values": {"mean_charges_e": {"Rh": -0.16, "Pt": -0.45, "Sn": 1.19}, "mean_basin_volumes_Å3": {"Rh": 15.2, "Pt": 17.3, "Sn": 13.6}}, "structure": {"cell": {"a": 5.678, "b": 11.357, "c": 3.986}, "sites": [["Rh", "2a", 0, 0, 0], ["Pt", "2c", 0, 0.5, 0], ["Pt", "4g", 0.0065, 0.2505, 0], ["Pt", "4h", 0.2469, 0.6256, 0.5], ["Sn", "4h", 0.2402, 0.8787, 0.5]], "relaxed_in": "r²SCAN", "starting_structure": "a calculated one from the Open Quantum Materials Database"}, "ground_state": {"method": "r²SCAN", "program": "our DFT code", "energy_above_hull_meV_per_atom": 0, "magnetic_order": "none"}, "run_times": {"this_property": ["Our DFT code, r²SCAN single point with Bader charges (16 atoms, 324 k-points): 23 s on 16 vCPUs (AMD EPYC)."]}}